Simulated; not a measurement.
{"formula": "Ba6Pd2Cu", "space_group": "C2/m", "property": "orbital make-up of the electronic states", "method": {"name": "r²SCAN+rVV10, with Löwdin's projections of the states", "program": "our DFT code", "known_error": "In our tests on 61 crystals, our DFT code and VASP agreed within 0.05 eV on a centre and 1 point on a share nine times in ten, but another choice of orbitals often changes a share by 10 to 60% of itself, and typically moves a centre by 0.1 eV, or by 0.3 for an early metal's d and 0.7 for a metal's p."}, "notes": ["Our DFT code projects the states on free atoms' orbitals, made orthogonal by Löwdin's method, and our own script averages over energy, so counts and shares are approximate."], "caution": "Some of these results are doubtful; see the notes after them.", "values": {"filled_shells": null, "shares_at_the_fermi_level_percent": null}, "structure": {"cell": {"a": 19.697, "b": 4.612, "c": 9.033, "beta": 101.29}, "sites": [["Ba", "4i", 0.1661, 0, 0.095], ["Ba", "4i", 0.1698, 0, 0.5737], ["Ba", "4i", 0.4955, 0, 0.7522], ["Pd", "4i", 0.3337, 0, 0.6678], ["Cu", "2a", 0, 0, 0]], "relaxed_in": "r²SCAN+rVV10", "starting_structure": "a calculated one from the Alexandria database"}, "ground_state": {"method": "r²SCAN+rVV10", "program": "our DFT code", "energy_above_hull_meV_per_atom": 40, "magnetic_order": "ferromagnetic", "kind_of_order_is_decided_in_this_method": false}, "notes_on_the_results": {"notes": ["A run for this analysis departs from the ground state's: a moment differs by 0.59 μB. So one of the two isn't converged, or they are in different states. For that reason its figures, which follow, don't count as the crystal's values. Filled states per atom, of the shells that this analysis covers, with their centre, and in brackets their mean energies around the 10% and the 90% mark: Ba 5p, 6.0 electrons at −14.40 eV (−14.62 to −14.23); Pd 4d, 9.7 electrons at −3.05 eV (−3.26 to −2.92); Cu 3d, 9.9 electrons at −3.15 eV (−3.24 to −3.04). Energies are from the Fermi level, and states are counted down to −12 eV, or −17 for Ba 5p. A shell may have gaps between its marks, and a little weight in a distant band can pull either one far out.", "A run for this analysis departs from the ground state's: a moment differs by 0.59 μB. So one of the two isn't converged, or they are in different states. For that reason its figures, which follow, don't count as the crystal's values. States at the Fermi level, per eV and per atom of each element: Ba 5d 0.807, Pd 4d 0.038 and Cu 3d 0.022. So the states there are 72% Ba 5d, 1% Pd 4d and 27% in other orbitals. The d shell of Ba is wide enough to take in part of its neighbours' states, so its share can be too high. All the states, of both spins, per eV and atom: 0.751 at the Fermi level. Below it they average 0.526 over 0.3 eV and 0.503 over 1.5 eV, and above it 1.108 and 1.502. Within 1.5 eV of the Fermi level, and averaged over about 0.1 eV, that density is highest (2.10) at +1.20 eV. It is lowest (0.10) at the lower end of that range.", "The remaining notes are on the crystal's structure and ground state.", "The magnetic order is undecided, since no order with opposed spins was tried. DFT often gives a metal weak moments that the real one lacks, so this one's may not be real."]}, "run_times": {"this_property": ["Our DFT code, r²SCAN+rVV10 single point with density of states, 4 runs (9 atoms, 1,800-point k-mesh for the density of states, spin-polarised): from 5.7 min (256 k-points) to 9.8 min (864 k-points) on 16 vCPUs (AMD EPYC), summing to 31 min.", "Of these, the runs added for the analysis of the shells (methods run: r²SCAN+rVV10) used 4.0 vCPU-hours.", "Of these, the runs added for the analysis of the Fermi level (methods run: r²SCAN+rVV10) used 4.3 vCPU-hours.", "A calculation may also rest on runs that weren't added for it."]}}